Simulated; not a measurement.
{"formula": "Pd2IrSe6", "space_group": "C2/m", "property": "relaxed structure and formation energy", "method": {"name": "r²SCAN+rVV10", "program": "dft", "known_error": "On layered crystals in our tests, it missed measured formation enthalpies by 0.08 eV per atom and volumes by 1.9% on average. Its competing phases and elements may have used any of our builds. Put on one zero, their energies agreed within 0.13 meV per atom in nine of ten, but about one magnetic run in fifty ended in another state."}, "notes": ["DFT took every step of the relaxation. No distortion of lower symmetry was looked for, except any that an order of spins or orbitals brings, so the crystal may be unstable against one.", "The values with spin–orbit coupling rest on a further run, with no atom moved. All the others leave it out.", "The hull is built from a list of measured and predicted phases of these elements, in the same method. Most of those were relaxed by a learned potential and then loosely by DFT, which in a few left the potential's cell as it was.", "In our tests the cohesive energies of 22 transition metals missed by 0.4 eV per atom on average, and a compound carries its elements' errors in proportion.", "The states at the Fermi level are averaged over about 0.1 eV.", "A label such as Se1 counts that element's sites, in the structure's order.", "The formation energy is relative to fcc Pd (ferromagnetic in r²SCAN+rVV10, unlike the real metal; the moments lower that metal by about 10 meV per Pd atom), fcc Ir and trigonal Se.", "Our list of phases has no other structure of this formula, so none was compared."], "caution": "Some of these results are doubtful; see the notes after them.", "structure": {"cell": {"a": 11.861, "b": 3.722, "c": 8.152, "beta": 94.54}, "sites": [["Pd", "4i", 0.3321, 0, 0.6686], ["Ir", "2a", 0, 0, 0], ["Se", "4i", 0.1961, 0, 0.1297], ["Se", "4i", 0.1347, 0, 0.5281], ["Se", "4i", 0.5298, 0, 0.8061]], "relaxed_in": "r²SCAN+rVV10", "before_relaxation": {"source": "a calculated one from the Alexandria database", "space_group": "C2/m", "cell": {"a": 18.015, "b": 3.838, "c": 6.149, "beta": 101.43}, "sites": [["Pd", "4i", 0.3326, 0, 0.6745], ["Ir", "2a", 0, 0, 0], ["Se", "4i", 0.1412, 0, 0.047], ["Se", "4i", 0.1881, 0, 0.6044], ["Se", "4i", 0.4753, 0, 0.7309]]}}, "values": {"formation_energy_eV_per_atom": -0.342, "energy_above_hull_meV_per_atom": 11, "cohesive_energy_eV_per_atom": 3.98, "band_gap_eV": 0.0, "states_at_fermi_level_per_eV_per_atom": 0.24, "unenhanced_sommerfeld_coefficient_mJ_per_K2_per_mol_of_atoms": 0.56, "density_g_per_cm3": 8.14, "volume_Å3_per_atom": 19.93, "magnetic_order": "none", "formation_energy_with_spin_orbit_eV_per_atom": -0.342, "band_gap_with_spin_orbit_eV": 0.0, "states_at_fermi_level_with_spin_orbit_per_eV_per_atom": 0.24, "dimensions_of_bonding": 2, "is_polar": false, "nearest_neighbours_Å": {"Ir–Se": 2.48, "Pd–Se": 2.51}, "neighbours": {"Pd": "6 Se (2 at 2.51 and 4 at 2.52 Å) [PdSe₆ octahedron, angles 83 to 97°]", "Ir": "6 Se (2 at 2.48 and 4 at 2.49 Å) [IrSe₆ octahedron, angles 83 to 97°]", "Se1": "1 Ir at 2.48 Å and 2 Pd at 2.52 Å", "Se2": "3 Pd (2 at 2.51 and 1 at 2.52 Å)", "Se3": "2 Ir at 2.49 Å and 1 Pd at 2.52 Å"}, "shortest_distances_of_other_pairs_Å": {"Pd–Pd": 3.72, "Ir–Ir": 3.72, "Pd–Ir": 3.72}, "lowest_mixture_of_other_formulas": [{"formula": "PdSe2", "space_group": "P-3m1", "share_of_atoms": 0.667, "formation_energy_eV_per_atom": -0.323, "structure_is_by_analogy": true}, {"formula": "IrSe2", "space_group": "Pnma", "share_of_atoms": 0.333, "formation_energy_eV_per_atom": -0.414, "structure_is_from": "the Materials Project"}], "energy_above_that_mixture_meV_per_atom": 11}, "notes_on_the_results": {"notes": ["The crystal's relaxation moved far from the starting structure.", "Through its 6 Se, Pd shares edges with 4 Pd and 2 Ir. Through its 6 Se, Ir shares edges with 4 Pd and 2 Ir.", "The strongest bonds, judged by their lengths, form layers, and the shortest contact between those is Se–Se at 3.16 Å.", "Started from a learned potential's guess instead, DFT relaxes the crystal into another form, which isn't clearly lower.", "The PdSe₂ in the mixture lies 9 meV per atom below a measured form, which is in space group Pbca (COD 1539273).", "No lower state came from starting with parallel spins."]}, "run_times": {"relaxation_and_ground_state": ["The learned potential PET-MAD, first guess at the structure, which DFT may not use (9 atoms): 16 s on 4 vCPUs (AMD EPYC).", "r²SCAN+rVV10 single point, 5 runs (9 atoms): from 14 s (48 k-points, spin-polarised) to 17 s (200 k-points, light settings) on 4 vCPUs (AMD EPYC), summing to 77 s.", "r²SCAN+rVV10 single point, 9 runs (spin-polarised, light settings): from 9 s (9 atoms, 200 k-points) to 37 s (18 atoms, 96 k-points) on 16 vCPUs (AMD EPYC), summing to 2.6 min.", "r²SCAN+rVV10 relaxation, 6 runs (9 atoms): from 9 s (96 k-points, 5 steps) to 29 s (560 k-points, 7 steps) on 16 vCPUs, summing to 2.1 min.", "r²SCAN+rVV10 single point with band energies (9 atoms, 288 k-points, bands at 314 k-points): 14 s on 16 vCPUs (AMD EPYC).", "r²SCAN+rVV10 single point with density of states (9 atoms, 108 k-points, 864-point k-mesh for the density of states): 16 s on 16 vCPUs (AMD EPYC).", "r²SCAN+rVV10+SOC single point with density of states (9 atoms, 108 k-points, 864-point k-mesh for the density of states): 50 s on 16 vCPUs (AMD EPYC).", "Together these used 1.7 vCPU-hours."]}}